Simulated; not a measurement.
{"formula": "CsTl3U2Te6", "space_group": "C2/m", "property": "relaxed structure and formation energy", "method": {"name": "r²SCAN+rVV10", "program": "dft", "known_error": "On compounds of Pa to Cm in our tests, with or without rVV10, it missed over 50 measured formation enthalpies by 0.07 to 0.08 eV per atom and 147 volumes by 2.2% on average. Its competing phases and elements may have used any of our builds. Put on one zero, their energies agreed within 0.13 meV per atom in nine of ten, but about one magnetic run in fifty ended in another state."}, "notes": ["A learned potential took the relaxation's first steps, and DFT finished it. No distortion of lower symmetry was looked for, except any that an order of spins or orbitals brings, so the crystal may be unstable against one.", "The values with spin–orbit coupling rest on a further run, with no atom moved and the spins started along c. All the others leave it out. With Pa to Cm we haven't tested the coupling's effect on the formation energy against measurement, and it can differ much between functionals and between programs.", "The hull is built from a list of measured and predicted phases of these elements, in the same method. Most of those were relaxed by a learned potential and then loosely by DFT, which in a few left the potential's cell as it was.", "In our tests the cohesive energies of Th to Cm missed by up to 1 eV per atom.", "Without spin–orbit coupling, which lowers free atoms of Tl, Pb, Bi and Po, the cohesive energy is too high.", "A label such as Tl1 counts that element's sites, in the structure's order.", "The formation energy is relative to bcc Cs, hcp Tl, α-U and trigonal Te.", "Our list of phases has no other structure of this formula, so none was compared.", "A partly filled 5f shell has several states in r²SCAN, and a calculation can end in one that is up to 0.1 eV per atom above the lowest, with another gap and another ranking of the magnetic orders.", "The moments on uranium are the spins alone, without the orbital moment, which opposes the spin and is usually as large or larger. The real moments on uranium, and their order, may be quite different, or they may vanish.", "Uranium has no stable isotope, so this crystal is radioactive.", "With spin–orbit coupling a gap in r²SCAN+rVV10 is usually too narrow, so it needn't be nearer the real one than the gap without.", "r²SCAN+rVV10 can choose the wrong magnetic order, or give one to a crystal that really has none."], "caution": "Some of these results are doubtful; see the notes after them.", "structure": {"cell": {"a": 20.718, "b": 4.582, "c": 9.766, "beta": 99.81}, "sites": [["Cs", "2a", 0, 0, 0], ["Tl", "2c", 0, 0, 0.5], ["Tl", "4i", 0.3427, 0, 0.1611], ["U", "4i", 0.3228, 0, 0.6595], ["Te", "4i", 0.1718, 0, 0.568], ["Te", "4i", 0.1863, 0, 0.1296], ["Te", "4i", 0.4641, 0, 0.7103]], "relaxed_in": "r²SCAN+rVV10", "before_relaxation": {"source": "a calculated one from the Alexandria database", "space_group": "C2/m", "cell": {"a": 21.51, "b": 4.562, "c": 9.896, "beta": 101.08}, "sites": [["Cs", "2a", 0, 0, 0], ["Tl", "2c", 0, 0, 0.5], ["Tl", "4i", 0.3353, 0, 0.166], ["U", "4i", 0.3223, 0, 0.6548], ["Te", "4i", 0.175, 0, 0.564], ["Te", "4i", 0.1834, 0, 0.1351], ["Te", "4i", 0.4593, 0, 0.7071]]}}, "values": {"formation_energy_eV_per_atom": -0.778, "energy_above_hull_meV_per_atom": 57, "cohesive_energy_eV_per_atom": 3.68, "band_gap_eV": 0.44, "gap_is_direct": false, "least_direct_gap_eV": 0.61, "density_g_per_cm3": 7.23, "volume_Å3_per_atom": 38.06, "magnetic_order": "antiferromagnetic", "kind_of_order_is_decided_in_this_method": true, "net_moment_μB_per_formula_unit": 0.0, "formation_energy_with_spin_orbit_eV_per_atom": -0.747, "band_gap_with_spin_orbit_eV": 0.3, "dimensions_of_bonding": 3, "is_polar": false, "nearest_neighbours_Å": {"U–Te": 2.89, "Tl–Te": 3.2, "Cs–Te": 3.62}, "neighbours": {"Cs": "6 Te (4 at 3.62 and 2 at 3.85 Å)", "Tl1": "6 Te (4 at 3.25 and 2 at 3.51 Å) [TlTe₆ octahedron, angles 78 to 102°]", "Tl2": "5 Te (1 at 3.20, 2 at 3.55 and 2 at 3.62 Å) [1 more Te at 3.99 Å]", "U": "6 Te at 2.89 to 3.21 Å [UTe₆ octahedron, uneven bonds, angles 87 to 95°]", "Te1": "3 U (1 at 3.10 and 2 at 3.21 Å) and 3 Tl (1 at 3.51 and 2 at 3.55 Å)", "Te2": "2 U at 3.11 Å, 3 Tl (1 at 3.20 and 2 at 3.62 Å) and 1 Cs at 3.85 Å", "Te3": "1 U at 2.89 Å, 2 Tl at 3.25 Å and 2 Cs at 3.62 Å"}, "lowest_mixture_of_other_formulas": [{"formula": "Tl2UTe3", "space_group": "C2/m", "share_of_atoms": 0.75, "formation_energy_eV_per_atom": -0.7, "structure_is_from": "Alexandria"}, {"formula": "Cs2UTe3", "space_group": "P2_1/c", "share_of_atoms": 0.25, "formation_energy_eV_per_atom": -1.241, "structure_is_by_analogy": true}], "energy_above_that_mixture_meV_per_atom": 57}, "notes_on_the_results": {"notes": ["Through its 6 Te, Tl1 shares edges with 2 Tl and 4 U, and corners with 4 Tl (Tl–Te–Tl 86°) and 2 U. Through its 5 Te, Tl2 shares edges with 4 Tl and 4 U, and corners with 2 Tl (Tl–Te–Tl 86°) and 4 U. Through its 6 Te, U shares edges with 6 Tl and 4 U, and corners with 5 Tl. That count leaves out Cs.", "The band gap is indirect, from the zone-boundary point k = (0, 0, 0.5) to a point near k = (0.01, 0.47, 0.43). The least direct gap lies at the zone-boundary point k = (0, 0, 0.5). Here k is in the reciprocal axes of the conventional cell.", "Spin–orbit coupling changes the gap by at most a third, and on average narrows the direct gaps by under a third of the least one, so the bands are taken not to be inverted by it.", "In r²SCAN+rVV10, a gap as narrow as this crystal's is often half the real one, or less."]}, "run_times": {"relaxation_and_ground_state": ["The learned potential PET-OMat, first guess at the structure, which DFT may not use (12 atoms): 12 s on 4 vCPUs (AMD EPYC).", "r²SCAN+rVV10 single point (12 atoms, 25 k-points, spin-polarised): 10 min on 4 vCPUs (Intel Xeon).", "r²SCAN+rVV10 single point, 6 runs (spin-polarised): from 39 s (24 atoms, 18 k-points, light settings) to 3.1 min (12 atoms, 120 k-points) on 16 vCPUs, summing to 8.8 min.", "r²SCAN+rVV10 relaxation, 4 runs (12 atoms, spin-polarised): from 3.4 min (96 k-points, 2 steps) to 8.0 min (60 k-points, 12 steps) on 16 vCPUs, summing to 21 min.", "r²SCAN+rVV10 single point (12 atoms, 36 k-points, light settings): 26 s on 4 vCPUs (Intel Xeon).", "r²SCAN+rVV10 single point, 6 runs (spin-polarised, light settings): from 13 s (24 atoms, 20 k-points) to 65 s (24 atoms, 18 k-points) on 16 vCPUs, summing to 3.8 min.", "r²SCAN+rVV10 single point with band energies, 3 runs (12 atoms, spin-polarised): from 38 s (36 k-points, bands at 12 k-points) to 3.6 min (96 k-points, bands at 102 k-points) on 16 vCPUs (Intel Xeon), summing to 5.5 min.", "r²SCAN+rVV10+SOC single point with band energies, 2 runs (12 atoms, 36 k-points): 1.8 min (bands at 12 k-points) and 2.7 min (with a search for the band edges over many further k-points) on 16 vCPUs (Intel Xeon).", "Together these used 12 vCPU-hours."]}}